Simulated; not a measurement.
{"formula": "YAgW2O8", "space_group": "P-1", "property": "spin–orbit splittings at the band edges", "method": {"name": "r²SCAN with spin–orbit coupling", "program": "dft", "known_error": "In our tests on 11 semiconductors with no atom heavier than tellurium, r²SCAN's split-off energies were typically 5% under the measured ones (in Carrier and Wei, arXiv:cond-mat/0403409), while its gaps are usually too narrow, and its spin splittings have had only one test against measurement (Sakano et al., arXiv:1205.3005)."}, "notes": ["The bands, and so the gap, were made self-consistent with spin–orbit coupling, with no atom moved.", "The crystal has an inversion, which with time reversal keeps every level twofold, so no band's spins are split.", "Coordinates of k are in the reciprocal axes of the conventional cell.", "The remaining notes are on the crystal's structure and ground state.", "r²SCAN puts Cu's and Ag's filled d levels too high, so such a compound's gap is typically 0.8 to 1.5 eV too narrow, and can close."], "structure": {"cell": {"a": 5.199, "b": 5.708, "c": 6.3, "alpha": 63.64, "beta": 68.54, "gamma": 87.55}, "sites": [["Ag", "1a", 0, 0, 0], ["Y", "1e", 0.5, 0.5, 0], ["W", "2i", 0.2609, 0.8208, 0.481], ["O", "2i", 0.1303, 0.1916, 0.3137], ["O", "2i", 0.2482, 0.7138, 0.2614], ["O", "2i", 0.2894, 0.5221, 0.7315], ["O", "2i", 0.3881, -0.0309, 0.7196]], "relaxed_in": "r²SCAN", "starting_structure": "a calculated one from the Materials Project"}, "values": {"r²SCAN_gap_without_the_coupling_eV": 1.95, "r²SCAN_gap_with_the_coupling_eV": 1.92, "valence_top_at": "zone-boundary point k = (0.5, 0, 0)", "conduction_bottom_at": "zone-boundary point k = (0, 0.5, 0.5)", "valence_spin_splitting_meV": 0, "valence_spin_splitting_coefficient_α_eV_Å": 0, "conduction_spin_splitting_meV": 0, "conduction_spin_splitting_coefficient_α_eV_Å": 0}, "ground_state": {"method": "r²SCAN", "program": "dft", "energy_above_hull_meV_per_atom": 51, "magnetic_order": "none"}, "notes_on_the_results": {"notes": ["Without the coupling, neither edge is a threefold level that lies clear of the other bands, so no split-off energy is given.", "The remaining notes are on the crystal's structure and ground state.", "The crystal lies 51 meV per atom above another structure of this formula, one from the Materials Project in space group C2/m."]}, "run_times": {"this_property": ["r²SCAN+SOC single point with band energies (12 atoms, 64 k-points, with a search for the band edges over many further k-points): 12 s on 16 vCPUs (AMD EPYC)."]}}